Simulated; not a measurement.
{"formula": "Ba12IrAg6", "space_group": "R-3", "property": "Mössbauer parameters", "of": {"nucleus": "193Ir"}, "method": {"name": "r²SCAN", "program": "dft", "known_error": "These runs use's own PAW data, which differ from the ground state's."}, "notes": ["Spin–orbit coupling is left out, which can move the gradients at and beside Ir. In our tests it moved some heavy elements' by next to nothing, and Bi's in Bi₂Se₃ by over half."], "values": {"sites": {"Ir": {"isomer_shift_mm_per_s": 3.3, "quadrupole_splitting_mm_per_s": -1.0, "Vzz_1e21_V_per_m2": -6.51, "asymmetry": 0, "Vzz_axis": "along c"}}}, "structure": {"cell": {"a": 14.639, "c": 13.968}, "sites": [["Ba", "18f", 0.0272, 0.217, 0.3953], ["Ba", "18f", 0.0429, 0.1913, 0.8828], ["Ir", "3a", 0, 0, 0], ["Ag", "18f", 0.047, 0.2688, 0.6447]], "relaxed_in": "r²SCAN", "starting_structure": "a calculated one from the Alexandria database"}, "ground_state": {"method": "r²SCAN", "program": "dft", "energy_above_hull_meV_per_atom": 54, "magnetic_order": "none", "kind_of_order_is_decided_in_this_method": false}, "notes_on_the_results": {"notes": ["The parameters are for atoms at rest. Velocities are for the γ ray of 73 keV. The splitting has the sign of eQVzz, for the ground level's tabulated quadrupole moment Q of +751 mb (Stone, IAEA, INDC(NDS)-0833, 2021).", "By Löwdin's projections in the DFT code, Ir's d orbitals hold 8.34 electrons, and dxy + dx²−y² − (dxz + dyz)/2 − dz² is −0.01, with z along the axis of Vzz. These counts move charge from anions to cations, so they compare only between sites with like neighbours, and to about 0.03 electron. A positive imbalance makes Vzz more positive, but uneven p orbitals, which aren't counted, often outweigh it.", "The isomer shift is against Ir metal, from the density at the nucleus by a straight line that is fitted to the measured shifts of 7 sites. So few sites make the known error itself unsure, and five of them are complex ions, which we calculated in salts of our own choice."]}, "run_times": {"this_property": ["r²SCAN single point with electric field gradients (19 atoms, 250 k-points): 59 s on 16 vCPUs (Intel Xeon).", "r²SCAN single point with electric field gradients on a coarser k-mesh as a check (19 atoms, 5×5×5 k-mesh): 2.3 min on 4 vCPUs (Intel Xeon).", "r²SCAN single point (19 atoms, 5×5×5 k-mesh): 33 s on 16 vCPUs (Intel Xeon).", "Together these used 34 vCPU-minutes."]}}